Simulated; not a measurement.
{"formula": "HfFeCoIn", "space_group": "F-43m", "property": "phonon spectrum", "method": {"name": "harmonic phonons by finite displacements in r²SCAN", "program": "The DFT code for the forces and phonopy 4.13 for the interpolation, with our own scripts for the force constants and sums"}, "notes": ["The force constants are from frozen waves at 4 distinct wavevectors, on a superlattice that is at least 8 Å across.", "Its magnetic state has less symmetry than its space group, as has any distortion that comes with it, which can split modes, and where it makes two kinds of one named point, the softer is listed.", "The electrons are smeared by 0.15 eV, which weakens any anomaly that comes from the Fermi surface.", "The zone's boundary is listed only where a wave doubles the cell.", "The k-points can move a metal's low modes far: in our tests a denser mesh raised one by half in one metal, and made a large imaginary one real in another.", "The dispersion's lines are in the reciprocal axes of the conventional cell, and run from Γ up to the wave that doubles the primitive cell. A point with * is interpolated, which is least sure for the lowest branches, and can make a real mode imaginary. On a superlattice under 10 Å across, a low mode with * can be off by half or more, as one was in our test of HfVGe. The moments make some equivalent directions unlike. Each line is only one of those, and its indices don't say which.", "r²SCAN can invent an imaginary mode in a magnetic metal: in our test it gave a stable ferromagnet (hcp Co) a large one, in two programs.", "A negative frequency is an imaginary one.", "The values leave out spin–orbit coupling.", "The remaining notes are on the crystal's structure and ground state.", "r²SCAN puts the magnetic metals Cr, Fe and Co too low in energy beside many of their compounds, so one that has been made can seem unstable, most of all where that element is among its competing phases.", "r²SCAN can give a metal moments that are too large, or that the real one lacks, and can choose the wrong order."], "caution": "Some of these results are doubtful; see the notes after them.", "values": {"has_imaginary_modes": null, "most_imaginary_frequency_cm-1": null, "most_imaginary_at": null, "highest_frequency_cm-1": null, "optical_frequencies_at_gamma_cm-1": null, "frequencies_at_zone_boundary_cm-1": null, "dispersion_cm-1": null, "density_of_states": null, "mean_frequency_cm-1": null, "zero_point_energy_meV_per_atom": null, "vibrational_entropy_J_per_K_mol_atoms": null, "isochoric_heat_capacity_J_per_K_mol_atoms": null}, "structure": {"cell": {"a": 6.292}, "sites": [["Hf", "4a", 0, 0, 0], ["Fe", "4c", 0.25, 0.25, 0.25], ["Co", "4d", 0.75, 0.75, 0.75], ["In", "4b", 0.5, 0.5, 0.5]], "relaxed_in": "r²SCAN", "starting_structure": "a calculated one from the Open Quantum Materials Database"}, "ground_state": {"method": "r²SCAN", "program": "dft", "energy_above_hull_meV_per_atom": 164, "magnetic_order": "antiferromagnetic"}, "notes_on_the_results": {"notes": ["Harmonic force constants are symmetric, but those from this crystal's frozen waves depart from that by up to 2 eV/Å², where under 0.01 is usual. So the waves' forces are unsound, perhaps because the electrons didn't keep one state as the atoms moved, and they don't show whether the crystal would distort. None of the spectrum's numbers counts as a value.", "The imaginary modes weren't calculated again with more k-points, although too few can make one where the bands are steep.", "There are imaginary modes at 1 of the 4 wavevectors that were calculated. The lowest calculated mode is 221i cm⁻¹ at X. It has 92% of its kinetic energy on Co, and moves the atoms mostly along the wavevector. Co moves furthest.", "The sums over the modes don't count as values, since they need every mode to be real. With every imaginary mode, which is 1.9% of all, taken as a real one of the same size, the sums over the zone give a mean frequency of 156 cm⁻¹, a zero-point energy of 29.0 meV per atom, and at 298 K an entropy of 34.5 and a heat capacity of 23.7 J/(K·mol of atoms).", "The forces are those of its calculated antiferromagnetic order at 0 K.", "The remaining notes are on the crystal's structure and ground state.", "In its magnetic order, a distortion strains the crystal by up to 1.8%, which is averaged out in the structure that is given."], "on_the_method": {"known_error": "This calculation's forces are unsound, so the errors that the method had in our tests don't apply to it."}}, "run_times": {"this_property": ["r²SCAN single point, 24 runs (spin-polarised): from 44 s (8 atoms, 1,200 k-points) to 52 min (16 atoms, 600 k-points) on 16 vCPUs, summing to 8.8 h.", "phonopy, phonon spectrum and thermal properties from given force constants (4 atoms): 2 s on 4 vCPUs (AMD EPYC).", "phonopy, phonon density of states from given force constants (4 atoms): 2 s on 4 vCPUs (AMD EPYC).", "phonopy, phonon dispersion from given force constants (4 atoms): 2 s on 4 vCPUs (AMD EPYC).", "Together these used 141 vCPU-hours."]}}